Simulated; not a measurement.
{"formula": "Ba2PdIn7", "space_group": "P-4m2", "property": "plasma frequency and Fermi velocity", "method": {"name": "r²SCAN", "program": "The DFT code and BoltzTraP2 26.3.1", "known_error": "In our tests on 28 metals, its plasma frequencies missed the measured ones by 13% in the median and were mostly too high, most of all in the magnets Fe and FeSn, at 1.7 and 2.6 times the measured."}, "notes": ["BoltzTraP2 interpolated the bands from 1176 irreducible k-points. The sums over the Fermi surface are at 300 K, without spin–orbit coupling. The plasma frequency is Drude's, unscreened. All electrons are taken to have one mean free path λ, which isn't calculated. Correlations that make electrons heavier are left out."], "structure": {"cell": {"a": 4.908, "c": 11.923}, "sites": [["Ba", "2g", 0, 0.5, 0.2409], ["Pd", "1a", 0, 0, 0], ["In", "1b", 0.5, 0.5, 0], ["In", "1c", 0.5, 0.5, 0.5], ["In", "1d", 0, 0, 0.5], ["In", "2g", 0, 0.5, 0.6415], ["In", "2g", 0, 0.5, 0.8832]], "relaxed_in": "r²SCAN", "starting_structure": "a calculated one from the Alexandria database"}, "values": {"plasma_frequency_eV": 4.06, "rms_fermi_velocity_1e5_m_per_s": 6.51, "resistivity_times_mean_free_path_1e-16_ohm_m2": 21.4, "lowest_plasma_frequency_eV": 3.06, "highest_plasma_frequency_eV": 4.47, "resistivity_times_mean_free_path_along_best_axis_1e-16_ohm_m2": 17.5, "resistivity_times_mean_free_path_along_worst_axis_1e-16_ohm_m2": 38.8}, "ground_state": {"method": "r²SCAN", "program": "dft", "energy_above_hull_meV_per_atom": 50, "magnetic_order": "none"}, "notes_on_the_results": {"notes": ["The plasma frequency is 4.47 eV in the ab plane and 3.06 along c, with a root mean square of 4.06. On their own k-mesh, these sums have 0.43 states per eV and atom at the Fermi level.", "The resistivity times λ is 17.5 × 10⁻¹⁶ Ω m² in the ab plane and 38.8 along c, with a harmonic mean of 21.4."]}, "run_times": {"this_property": ["r²SCAN single point with band energies (10 atoms, 192 k-points, bands at 40 k-points): 24 s on 4 vCPUs (AMD EPYC).", "r²SCAN single point with band energies, 8 runs (10 atoms, 192 k-points): from 14 s (bands at 84 k-points) to 66 s (bands at 1,176 k-points) on 16 vCPUs (AMD EPYC), summing to 4.5 min.", "BoltzTraP2, band interpolation and Boltzmann transport, 5 runs (10 atoms, 5 bands): from 3 s (40 irreducible k-points) to 13 s (1,176 irreducible k-points) on 4 vCPUs (AMD EPYC), summing to 29 s.", "Together these used 76 vCPU-minutes."]}}